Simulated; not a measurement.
{"formula": "Ti2Mn2RhIrGa2", "space_group": "P-4m2", "property": "altermagnetism and spin splitting", "method": {"name": "r²SCAN", "program": "dft", "known_error": "Its classing of a given order agreed with a second analysis for all 137 antiferromagnets in our tests, so it is as sure as the calculated order and structure."}, "notes": ["The values leave out spin–orbit coupling.", "The remaining notes are on the crystal's structure and ground state.", "r²SCAN can choose the wrong magnetic order, or give one to a crystal that really has none."], "caution": "The crystal's structure or ground state is in some doubt; see the notes after the results.", "values": {"is_altermagnet": false, "largest_spin_moment_within_a_sphere_μB": 3.68}, "structure": {"cell": {"a": 4.432, "c": 5.847}, "sites": [["Ti", "2g", 0, 0.5, 0.2503], ["Mn", "1a", 0, 0, 0], ["Mn", "1c", 0.5, 0.5, 0.5], ["Rh", "1b", 0.5, 0.5, 0], ["Ir", "1d", 0, 0, 0.5], ["Ga", "2g", 0, 0.5, 0.7524]], "relaxed_in": "r²SCAN", "starting_structure": "a calculated one from the Open Quantum Materials Database"}, "ground_state": {"method": "r²SCAN", "program": "dft", "energy_above_hull_meV_per_atom": 44, "magnetic_order": "antiferromagnetic"}, "notes_on_the_results": {"notes": ["In the calculated order, spins are opposed in half of the Mn1–Mn2 pairs at 4.29 Å and in all of the Mn1–Mn1 pairs at 4.43 Å. An element's sites are numbered as they come in the structure. The real crystal's pattern can be another.", "It isn't an altermagnet, since a translation takes one spin's atoms to the other's, which makes the two spins' bands the same at every k-point. None of the orders that were searched is one.", "The remaining notes are on the crystal's structure and ground state.", "Calculated moments can open a gap as narrow as this crystal's in one that is really a metal, as r²SCAN's do in TaSe₂, though a real gap may also be wider."]}}